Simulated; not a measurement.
{"formula": "NbSiAs", "space_group": "P4/nmm", "property": "dilute substitutional solute", "of": {"solute": "C", "on_the_site_of": "Si"}, "method": {"name": "r²SCAN supercell, relaxed in a fixed cell and corrected for its strain", "program": "dft", "known_error": "In pure non-magnetic metals, plain r²SCAN missed 22 measured heats of solution by 0.13 eV on average and up to 0.5, 32 changes of volume by 0.6 Å³ and up to 3.8, with transition metals' the worst, and 18 bindings with a vacancy by 0.07 eV and up to 0.2, and all three heats at saturation were 0.3 to 0.7 eV too high; no compound was checked."}, "notes": ["One atom of C took the place of one of Si in a supercell of 48 atoms that repeats every 9.9 Å, and the atoms were relaxed in the fixed cell."], "structure": {"origin_choice": 2, "cell": {"a": 3.503, "c": 7.922}, "sites": [["Nb", "2c", 0.25, 0.25, 0.2542], ["Si", "2a", 0.75, 0.25, 0], ["As", "2c", 0.25, 0.25, 0.6134]], "relaxed_in": "r²SCAN", "starting_structure": "a measured one from the Crystallography Open Database"}, "values": {"replaces": "Si", "heat_of_solution_from_its_element_eV": 2.8, "chemical_potential_of_the_replaced_atom_for_that_heat_from_its_element_eV": -0.35, "heat_of_solution_at_saturation_eV": 3.05, "change_of_volume_Å3_per_solute_atom": -9.4}, "ground_state": {"method": "r²SCAN", "program": "dft", "energy_above_hull_meV_per_atom": 0, "magnetic_order": "none"}, "notes_on_the_results": {"notes": ["Its heat of solution on Si is 2.80 eV, counted from graphite (space group P6_3/mmc). That is for the growth of the host that favours the solute most, with a chemical potential, counted from the element at 0 K, of −0.35 eV for Si, in equilibrium with solid NbAs from the Materials Project. At saturation the heat on Si is 3.05 eV, with chemical potentials, counted from the elements at 0 K, of −0.25 eV for C and −0.35 eV for Si, in equilibrium with solid NbAs from the Materials Project and solid SiC from the Materials Project. The higher the heat at saturation, the less dissolves there. The other elements' sites weren't calculated, and may be cheaper.", "Relaxing moves the nearest atoms: 4 Si by 0.09 Å inwards; 4 Nb by 0.07 Å inwards. The C stays on the site, and as nearest neighbours has 4 Si at 2.39 Å and 4 Nb at 2.60 Å. By the cell's stress and the host's bulk modulus, each atom of C would shrink the crystal by 9.4 Å³, or 58% of a mean atom's volume. For the fixed cell's strain, 0.04 eV has been taken off its energy there. This state has no moments, and no run started with one on the solute.", "No site between the atoms was calculated, and C usually prefers one in a metal. The cell was relaxed again after the C had been pushed 0.3 Å off its place, so that no symmetry could hold it. That gained no more than 0.02 eV. A lower form may still have been missed. Zero-point motion and the entropy of vibrations are left out."]}, "run_times": {"this_property": ["Choice of a supercell: 3 s on 16 vCPUs (AMD EPYC).", "r²SCAN single point, 3 runs (6 atoms, 1,600 k-points): 13 to 16 s each on 4 vCPUs (AMD EPYC), summing to 44 s.", "r²SCAN single point, 2 runs (48 atoms): 28 s (3×3×3 k-mesh, spin-polarised) and 42 s (200 k-points) on 16 vCPUs (AMD EPYC).", "r²SCAN relaxation in a fixed cell, 3 runs (48 atoms, 3×3×3 k-mesh): from 19 s (5 steps) to 39 s (6 steps) on 16 vCPUs (AMD EPYC), summing to 77 s.", "Together these used 43 vCPU-minutes.", "Its runs, timed or not, include those on the perfect crystal, but not any shared ones behind its elements' energies and its competing phases."]}}